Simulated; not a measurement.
{"formula": "Sr2FeMoO6", "space_group": "Fm-3m", "property": "surface energy and work function", "of": {"face": "(1 1 1)", "terminations": ["Fe, with SrO3 at 1.16 Å beneath it as cut", "SrO3, with Mo at 1.12 Å beneath it as cut"]}, "method": {"name": "r²SCAN on a slab", "program": "dft", "known_error": "In our r²SCAN tests on four faces of Fe and Ni, work functions were 0.25 to 1.0 eV too low, and Fe's mean surface energy matched measurement; other magnets' are untested."}, "notes": ["The slab was started in the crystal's magnetic order, and no other was tried at the face.", "The surface stress is rough: in our test on one face of a metal, it went from 0.8 to 1.9 N/m with the mesh and the thickness.", "The moments are sizes, for each element's outermost atoms, however deep those lie. Each is within a sphere whose radius is about 0.4 of its atom's shortest bond, so a change in that bond at the face changes the value by that alone.", "The cut breaks 22.2 Sr–O (2.79 Å) and 11.1 Fe–O (2.01 Å) bonds per nm², for the two new faces together.", "The slab's two sides differ, so its energy and stress are their means, and any pair of numbers is in the order of the terminations.", "In r²SCAN+U (U = 2.5 eV on Fe and 2.7 eV on Mo) the crystal is a metal. Here it's relaxed and cut without the U, which our slabs keep only for closed shells, or for magnets with a clear gap. The slab's d or f electrons may still have settled in other orbitals than the crystal's, which isn't checked directly.", "The slab's atoms weren't shaken in DFT, so any distortion that orders the orbitals at the face may have been missed. In our tests with a U on six faces whose ions have a choice of orbitals, shaking lowered two surface energies, by 12 and 23%.", "The slab is bare and stoichiometric. A learned potential (PET-OMat) chose its cut and starting positions, from which r²SCAN relaxed it, with its middle held. A reconstruction may have been missed, and no other thickness was tried.", "The remaining notes are on the crystal's structure and ground state.", "A measured crystal that otherwise matches it is reported with a distortion to a lower symmetry, which the calculated one lacks.", "Without a U, r²SCAN can turn an insulating oxide or halide with moments into a metal.", "r²SCAN can give a metal moments that are too large, or that the real one lacks, and can choose the wrong order."], "caution": "Some of these results are doubtful; see the notes after them.", "values": {"mean_surface_energy_J_per_m2": 1.24, "work_function_eV": [3.34, 3.64], "mean_tensile_surface_stress_averaged_over_directions_N_per_m": -0.9, "outer_atoms_move_out_from_slab_middle_A": [{"Fe": -0.39}, {"O": -0.09, "Sr": -0.17}], "moment_within_spheres_of_topmost_atoms_μB": [{"Fe": 2.96}, {"Fe": 3.8}], "their_moment_within_spheres_in_the_crystal_μB": [{"Fe": 3.74}, {"Fe": 3.74}]}, "structure": {"cell": {"a": 7.892}, "sites": [["Sr", "8c", 0.25, 0.25, 0.25], ["Fe", "4a", 0, 0, 0], ["Mo", "4b", 0.5, 0.5, 0.5], ["O", "24e", 0.2549, 0, 0]], "relaxed_in": "r²SCAN", "starting_structure": "a measured one from the Crystallography Open Database", "slab": {"atoms": 30, "thickness_A": 13.7, "surface_cell": {"a": 5.58, "b": 5.58, "gamma": 120.0}}}, "ground_state": {"method": "r²SCAN", "program": "dft", "energy_above_hull_meV_per_atom": 0, "magnetic_order": "ferrimagnetic"}, "notes_on_the_results": {"notes": ["Relaxed in a learned potential, the crystal itself gains a little by distorting, which may have lowered this surface energy by up to 0.06 J/m².", "Another cut of this face gives 1.19 J/m².", "The remaining notes are on the crystal's structure and ground state.", "An atom of Fe has a shortest bond of 2.01 Å, against 1.86 in the starting structure. So it may have ended in a higher spin state than the real crystal's, and then the structure, moments and gap aren't the real one's.", "The crystal's relaxation began in space group I4/mmm with 10 atoms in the primitive cell, and ended within 0.03 Å of the higher symmetry of space group Fm-3m.", "The Fe ions lie on a symmetry axis and, by a rough count from the net moment, may have their d level partly filled. Uniform strains that split it led to no clearly lower state, but no run started from a Jahn–Teller distortion that alternates from ion to ion. So r²SCAN could have missed a gap that needs such a distortion, or an order of the orbitals or charges."]}, "run_times": {"this_property": ["The learned potential PET-OMat, first guess at the structure, which DFT may not use (10 atoms): 8 s on 4 vCPUs (Intel Xeon).", "The learned potential PET-OMat, screening and relaxations of candidate slabs, 4 runs (at most 96 atoms): from 53 s (1 face) to 3.4 min (8 faces) on 16 vCPUs (Intel Xeon), summing to 8.3 min.", "r²SCAN relaxation in a fixed cell, 4 runs (spin-polarised, cell with vacuum): from 50 s (30 atoms, 49 k-points, 6 steps) to 7.4 min (60 atoms, 21 k-points, 9 steps) on 16 vCPUs (AMD EPYC), summing to 12 min.", "r²SCAN single point, 7 runs (spin-polarised): from 41 s (30 atoms, 100 k-points, cell with vacuum) to 7.4 min (60 atoms, 50 k-points, cell with vacuum) on 16 vCPUs (AMD EPYC), summing to 16 min.", "r²SCAN single point (10 atoms, 1,500 k-points, spin-polarised): 2.1 min on 4 vCPUs (AMD EPYC).", "Together these used 9.8 vCPU-hours.", "These runs were for 4 cuts of its faces together."]}}